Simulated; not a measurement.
{"formula": "Ca4ZrN4", "space_group": "P-1", "property": "surface energy and band edges", "of": {"face": "(2 -2 1)", "termination": "CaN (out of Ca4ZrN4), with Ca3ZrN3 (out of Ca4ZrN4) at 1.67 Å and Ca4ZrN4 at 3.37 Å beneath it as cut"}, "method": {"name": "r²SCAN on a slab, with HSE06 for the band edges that are marked so", "program": "dft", "known_error": "In our tests on ten faces, ionisation energies were on average 0.4 eV off in HSE06 and 0.8 in r²SCAN, and up to 1.1 and 1.7 too low (MgO), and seven faces' affinities 0.3 and 0.4 eV off on average, and up to 0.9 and 1.2; the surface energy is untested."}, "notes": ["The band edges are the crystal's own, and leave out the face's states in the gap.", "The cut isn't flat, but goes round some atoms.", "The cut breaks 19.2 Ca–N (2.43 to 2.63 Å) bonds per nm², for the two new faces together.", "The slab is bare and stoichiometric. A learned potential (PET-OMat) chose its cut and starting positions, from which r²SCAN relaxed it, with its middle held. A reconstruction may have been missed.", "The remaining notes are on the crystal's structure and ground state.", "The gap in r²SCAN is typically 20 to 30% too narrow, by our tests."], "caution": "Some of these results are doubtful; see the notes after them.", "values": {"surface_energy_J_per_m2": 1.51, "ionisation_energy_eV": 2.99, "electron_affinity_eV": 1.36, "ionisation_energy_hse06_eV": 3.34, "electron_affinity_hse06_eV": 1.19, "gap_at_face_eV": 0.17, "filled_surface_states_above_valence_top_eV": 0.29, "empty_surface_states_below_conduction_bottom_eV": 1.17, "tensile_surface_stress_averaged_over_directions_N_per_m": -0.3, "outer_atoms_move_out_from_slab_middle_A": {"Ca": {"least": -0.41, "greatest": -0.09}, "N": {"least": -0.47, "greatest": -0.23}}}, "structure": {"cell": {"a": 6.119, "b": 6.119, "c": 9.286, "alpha": 84.52, "beta": 70.74, "gamma": 68.5}, "sites": [["Ca", "2i", 0.0379, 0.248, 0.4049], ["Ca", "2i", 0.2624, 0.2439, 0.9936], ["Ca", "2i", 0.3137, 0.7291, 0.8049], ["Ca", "2i", 0.4498, 0.263, 0.5743], ["Zr", "2i", 0.1074, 0.7202, 0.2348], ["N", "2i", 0.0761, 0.4883, 0.8019], ["N", "2i", 0.1853, 0.0139, 0.6154], ["N", "2i", 0.303, 0.5138, 0.3792], ["N", "2i", 0.3106, 0.8439, 0.0432]], "relaxed_in": "r²SCAN", "starting_structure": "a calculated one from the Materials Project", "slab": {"atoms": 162, "thickness_A": 15.5, "surface_cell": {"a": 10.12, "b": 17.53, "gamma": 90.9}}}, "ground_state": {"method": "r²SCAN", "program": "dft", "energy_above_hull_meV_per_atom": 0, "magnetic_order": "none"}, "notes_on_the_results": {"notes": ["Relaxing forms new Ca–N bonds of 2.28 Å in place of severed ones.", "It moves Ca atoms by up to 1.8 Å, so the values are of a face that has rearranged, and may no longer end as it was cut.", "The surface energy isn't converged with thickness: a thinner slab gives 1.64 J/m².", "HSE06 was run on a mesh that is coarse for a slab with no gap, so its band edges are less sure.", "The surface stress isn't converged with thickness: a thinner slab gives 0.2 N/m.", "Another cut of this face gives 1.45 J/m²."]}, "run_times": {"this_property": ["The learned potential PET-OMat, first guess at the structure, which DFT may not use (18 atoms): 9 s on 4 vCPUs (AMD EPYC).", "The learned potential PET-OMat, screening and relaxations of candidate slabs, 3 runs (at most 128 atoms): from 90 s (1 face) to 14 min (19 faces) on 16 vCPUs (AMD EPYC), summing to 18 min.", "r²SCAN relaxation in a fixed cell (54 atoms, 6 k-points, cell with vacuum, 6 steps): 32 s on 16 vCPUs (AMD EPYC).", "r²SCAN single point, 2 runs: 16 s (18 atoms, 40 k-points) and 42 s (54 atoms, 8 k-points, cell with vacuum) on 4 vCPUs.", "r²SCAN relaxation in a fixed cell, 10 runs (cell with vacuum): from 53 s (108 atoms, 2 k-points, 6 steps) to 10 min (162 atoms, 12 k-points, 8 steps) on 16 vCPUs (AMD EPYC), summing to 30 min.", "r²SCAN single point, 16 runs: from 13 s (18 atoms, 120 k-points) to 9.1 min (162 atoms, 24 k-points, cell with vacuum) on 16 vCPUs (AMD EPYC), summing to 29 min.", "r²SCAN single point with band energies, 5 runs (cell with vacuum): from 92 s (90 atoms, 8 k-points, bands at 17 k-points) to 12 min (162 atoms, 24 k-points, bands at 14 k-points) on 16 vCPUs (AMD EPYC), summing to 30 min.", "r²SCAN single point with band energies, 2 runs (18 atoms, bands at 1 k-point): 12 s (24 k-points) and 14 s (32 k-points) on 4 vCPUs (AMD EPYC).", "HSE06 single point (18 atoms, 32 k-points): 21 s on 16 vCPUs (AMD EPYC).", "HSE06 single point, 4 runs (cell with vacuum): from 63 s (54 atoms, 4 k-points) to 12 min (108 atoms, 4 k-points) on 16 vCPUs (AMD EPYC), summing to 20 min.", "Together these used 34 vCPU-hours.", "These runs were for 5 cuts of its faces together."]}}